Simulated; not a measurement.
{"formula": "Ca2SiO4", "space_group": "C2", "property": "band gap", "method": {"name": "HSE06, without phonons or spin–orbit coupling, but for the values that name the coupling", "program": "dft", "known_error": "In our tests on crystals other than halides to which it gave 4 to 6 eV, HSE06 missed 14 measured band gaps by 0.4 eV on average, nearly always too narrow, and 28 edges of absorption by as much, either way."}, "notes": ["Coordinates of k are in the reciprocal axes of the conventional cell."], "values": {"band_gap_eV": 5.87, "gap_type": "direct", "valence_top_at": "Γ", "conduction_bottom_at": "Γ", "least_direct_gap_eV": 5.87, "band_gap_with_spin_orbit_eV": 5.87}, "structure": {"cell": {"a": 10.011, "b": 5.219, "c": 6.976, "beta": 93.97}, "sites": [["Ca", "2a", 0, 0, 0], ["Ca", "2b", 0, 0.0497, 0.5], ["Ca", "4c", 0.161, 0.4916, 0.1952], ["Si", "4c", 0.1695, 0.5142, 0.712], ["O", "4c", 0.0841, 0.3521, 0.8623], ["O", "4c", 0.1279, 0.8147, 0.7477], ["O", "4c", 0.1389, 0.409, 0.4973], ["O", "4c", 0.17, 0.971, 0.2242]], "relaxed_in": "r²SCAN", "starting_structure": "a calculated one from the Alexandria database"}, "ground_state": {"method": "r²SCAN", "program": "dft", "energy_above_hull_meV_per_atom": 83, "band_gap_eV": 4.89, "magnetic_order": "none"}, "notes_on_the_results": {"notes": ["The valence bands are as high at a point near k = (0.37, 0, −0.49), to within 0.01 eV.", "Spin–orbit coupling doesn't change the gap in r²SCAN on this structure, and so is taken not to change HSE06's.", "The remaining notes are on the crystal's structure and ground state.", "The crystal lies 83 meV per atom above another structure of this formula, a measured one (COD 9014595) in space group Pnma."]}, "run_times": {"this_property": ["HSE06 single point with band energies (14 atoms, 36 k-points, bands at 4 k-points): 14 s on 16 vCPUs (AMD EPYC).", "r²SCAN+SOC single point with band energies (14 atoms, 60 k-points, with a search for the band edges over many further k-points): 88 s on 16 vCPUs (Intel Xeon).", "Together these used 27 vCPU-minutes.", "Of these, the runs added for a study of the band edges with spin–orbit coupling (methods run: r²SCAN+SOC) used 23 vCPU-minutes.", "A calculation may also rest on runs that weren't added for it."]}}